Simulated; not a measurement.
{"formula": "Ni(NO3)2", "space_group": "R-3", "property": "a calculation that gave no result", "of": {"calculation": "magnetocrystalline anisotropy", "settings": {"functional": "r2SCAN", "self-consistent": false}}, "method": {"name": "magnetocrystalline anisotropy, for the crystal as relaxed in r²SCAN+U (U = 2.4 eV on Ni)", "program": "dft"}, "notes": ["The remaining notes are on the crystal's structure and ground state.", "In our tests on oxides of divalent Mn or Ni, the gap in r²SCAN with a U was mostly too narrow, by up to 1.8 eV.", "r²SCAN+U can choose the wrong magnetic order, or give one to a crystal that really has none."], "caution": "The crystal's structure or ground state is in some doubt; see the notes after the results.", "structure": {"cell": {"a": 10.371, "c": 12.689}, "sites": [["Ni", "3a", 0, 0, 0], ["Ni", "9e", 0.5, 0, 0], ["N", "6c", 0, 0, 0.3334], ["N", "18f", 0.0449, 0.2758, 0.1162], ["O", "18f", 0.0109, 0.6368, 0.6207], ["O", "18f", 0.0063, 0.883, 0.6666], ["O", "18f", 0.0331, 0.6037, 0.1425], ["O", "18f", 0.068, 0.1686, 0.1125]], "relaxed_in": "r²SCAN+U (U = 2.4 eV on Ni)", "starting_structure": "a calculated one from the Open Quantum Materials Database"}, "ground_state": {"method": "r²SCAN+U", "program": "dft", "energy_above_hull_meV_per_atom": 0, "magnetic_order": "ferromagnetic", "kind_of_order_is_decided_in_this_method": false}, "notes_on_the_results": {"notes": ["The anisotropy is not settled, since the spins' response to spin–orbit coupling comes out unstable. An unstable response may be the method's fault, or the calculated collinear order may be no minimum.", "The remaining notes are on the crystal's structure and ground state.", "The magnetic order is undecided, since the lowest states are too close to rank with confidence.", "The gap depends on the order: in r²SCAN+U and on the same k-points, another state, with opposed spins and no net moment, has a gap that is 0.15 eV wider."]}, "run_times": {"this_calculation": ["r²SCAN single point with force-theorem magnetic anisotropy, stopped by an error, 3 runs (36 atoms, 32 k-points, spin-polarised): 49 to 74 s each on 16 vCPUs (AMD EPYC), summing to 2.9 min."]}}